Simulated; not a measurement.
{"formula": "Tm2S3", "space_group": "Ia-3", "property": "the gap in a hybrid made for molecules, with unscreened exchange at long range", "method": {"name": "a long-range corrected hybrid, starting from the crystal as relaxed in r²SCAN", "program": "dft", "settings": {"hybrid": "CAM-B3LYP"}, "run_in": "CAM-B3LYP", "as_run": ["The DFT code calculated the crystal as relaxed in r²SCAN, with no atom moved, in CAM-B3LYP, which has 19% exact exchange at short range and 65% at long range, with parameters fitted to molecules."], "in_general": "CAM-B3LYP (Yanai et al., 2004) and LC-ωPBE (Vydrov and Scuseria, 2006) lack a crystal's screening. Spin–orbit coupling and zero-point motion are left out. Allowing for those, in our tests CAM-B3LYP's gaps were 1 to 3 eV too wide in semiconductors and main-group oxides, and LC-ωPBE's 4 to 5, reaching 5 and 7 with partly filled d shells. CAM-B3LYP was within about 1 eV in alkali halides and alkaline-earth fluorides. The DFT code gives the levels and the moments. Our own scripts find the band edges, taking levels between the k-mesh's points from a like hybrid of shorter range.", "caveats": ["The 4f electrons of Tm are held in the core, so these bands lack their levels, some of which may really lie inside a gap.", "Our PAW files hold the 4f electrons of Tm in the core, as those of a trivalent ion, so its 4f moments and levels are left out unless a method treats that shell by name."]}, "notes": ["The DFT code calculated the crystal as relaxed in r²SCAN, with no atom moved, in CAM-B3LYP, which has 19% exact exchange at short range and 65% at long range, with parameters fitted to molecules.", "The 4f electrons of Tm are held in the core, so these bands lack their levels, some of which may really lie inside a gap."], "values": {"band_gap_by_CAM-B3LYP_in_eV": 6.01}, "structure": {"cell": {"a": 12.488}, "sites": [["Tm", "8a", 0, 0, 0], ["Tm", "24d", 0.2981, 0, 0.25], ["S", "48e", 0.0892, 0.1434, 0.6335]], "relaxed_in": "r²SCAN", "starting_structure": "a measured one from the Crystallography Open Database"}, "notes_on_the_results": {"notes": ["Band gap (CAM-B3LYP): 6.01 eV, direct, at Γ. r²SCAN's own gap is 2.64 eV, and direct."]}, "run_times": {"this_calculation": ["CAM-B3LYP single point (40 atoms, 3×3×3 k-mesh): 3.6 min on 32 vCPUs (Intel Xeon).", "The DFT code, double-range-separated hybrid single point with band energies (40 atoms, 3×3×3 k-mesh, bands at 3 k-points): 9.0 min on 32 vCPUs (AMD EPYC).", "Together these used 6.7 vCPU-hours."]}}